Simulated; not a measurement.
{"formula": "SrBr2·2H2O", "space_group": "C2/m", "property": "refractive index and optical absorption", "method": {"name": "r²SCAN+rVV10 by independent particles, moved to HSE06's gap, without excitons, local fields, phonons or spin–orbit coupling", "program": "dft", "known_error": "In our tests on 54 crystals with direct gaps over 1.2 eV, it missed the refractive index measured below the gap by 3% on average, while Abbe numbers were about a quarter too high, and absorption near the edge was often only half the measured."}, "notes": ["Local fields would lower the index and the absorption most for light polarised perpendicular to its chains.", "The remaining notes are on the crystal's structure and ground state.", "The gap in r²SCAN+rVV10 is typically 20 to 30% too narrow, by our tests."], "caution": "Some of these results are doubtful; see the notes after them.", "values": {"refractive_index_at_long_wavelengths": 1.61, "electronic_permittivity": 2.59, "refractive_index_at_589_nm": 1.63, "refractive_index_at_589_nm_by_polarisation": {"along b": 1.6, "at 39° from a": 1.61, "at 47° from c": 1.69}, "birefringence_at_long_wavelengths": 0.082, "birefringence_at_589_nm": 0.088, "abbe_number": 41, "onset_of_direct_absorption_at_1_per_μm_eV": 5.88, "onset_above_band_gap_eV": 0.15, "onset_of_direct_absorption_at_10_per_μm_eV": 6.73, "direct_absorption_at_589_nm_per_μm": 0, "efficiency_of_an_ideal_solar_cell_0.5_μm_thick_by_direct_absorption_percent": 0.0}, "structure": {"cell": {"a": 8.001, "b": 9.284, "c": 4.447, "beta": 97.86}, "sites": [["Sr", "2a", 0, 0, 0], ["O", "4g", 0, 0.2663, 0], ["H", "8j", 0.0656, 0.3297, 0.1452], ["Br", "4i", 0.2621, 0, 0.5582]], "relaxed_in": "r²SCAN+rVV10", "starting_structure": "a calculated one, made by putting other elements into a structure from the Materials Project or the Crystallography Open Database and relaxing it with the learned potential PET-OMat"}, "ground_state": {"method": "r²SCAN+rVV10", "program": "dft", "energy_above_hull_meV_per_atom": 53, "magnetic_order": "none"}, "notes_on_the_results": {"notes": ["Every transition is moved up by 0.72 eV, which makes the least direct gap 5.75 eV, as in HSE06. The band gap in HSE06 is 5.73 eV, and without phonons nothing is absorbed between the two.", "The transition across r²SCAN+rVV10's least direct gap, at Γ, is allowed: its Kane energy 2|p|²/m is 1.93 eV, as a mean over polarisations.", "Some polarisation reaches 1 per μm at 5.77 eV, and at 6.20 eV all of them do, a spread of 0.43 eV. The first polarisation lies at 14° from a and the last at 21° from c, 89° apart.", "Up to 13 eV, the mean ε₂, smoothed by 0.1 eV, has peaks of 3.6 at 8.6 eV, 4.3 at 9.7 eV and 2.4 at 12.4 eV.", "Spin–orbit coupling, which is left out, narrows the band gap by 0.06 eV, and may move the onsets by as much.", "The onsets share the error of HSE06's gap. In our tests on crystals other than halides to which it gave 4 to 6 eV, HSE06 missed 14 measured band gaps by 0.4 eV on average, nearly always too narrow, and 28 edges of absorption by as much, either way.", "The remaining notes are on the crystal's structure and ground state.", "The crystal lies 53 meV per atom above another structure of this formula, one built by analogy with a form of BaO₂H₄Br₂, in space group C2/c."]}, "run_times": {"this_property": ["HSE06 single point with band energies (9 atoms, 36 k-points, bands at 5 k-points): 11 s on 16 vCPUs (Intel Xeon).", "r²SCAN+rVV10 single point with independent-particle optics (9 atoms, 120 k-points, 60-point k-mesh for the optics, 58 bands, k·p interpolation between the k-points): 30 s on 4 vCPUs (Intel Xeon).", "r²SCAN+rVV10 single point with independent-particle optics (9 atoms, 120 k-points, 1 k-point for the optics, 25 empty bands): 19 s on 4 vCPUs (Intel Xeon).", "Together these used 6.2 vCPU-minutes."]}}